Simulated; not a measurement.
{"formula": "SrTeSe2", "space_group": "Cmc2_1", "property": "spin–orbit splittings at the band edges", "method": {"name": "r²SCAN with spin–orbit coupling", "program": "dft", "known_error": "In our tests on 11 semiconductors with no atom heavier than tellurium, r²SCAN's split-off energies were typically 5% under the measured ones (in Carrier and Wei, arXiv:cond-mat/0403409), while its gaps are usually too narrow, and its spin splittings have had only one test against measurement (Sakano et al., arXiv:1205.3005)."}, "notes": ["The bands, and so the gap, were made self-consistent with spin–orbit coupling, with no atom moved.", "Coordinates of k are in the reciprocal axes of the conventional cell.", "The remaining notes are on the crystal's structure and ground state.", "Without spin–orbit coupling, a narrow gap in r²SCAN+rVV10 of a compound of Sb, Te, Hg or Tl can be too wide as well as too narrow."], "values": {"r²SCAN_gap_without_the_coupling_eV": 0.54, "r²SCAN_gap_with_the_coupling_eV": 0.47, "valence_top_at": "near k = (0.88, 0, 0)", "conduction_bottom_at": "near k = (0, 0.36, 0)", "valence_spin_splitting_meV": 21, "conduction_spin_splitting_meV": 100}, "structure": {"cell": {"a": 8.001, "b": 8.857, "c": 7.06}, "sites": [["Sr", "4a", 0, 0.152, 0], ["Te", "4a", 0, 0.246, 0.48], ["Se", "8b", 0.2403, 0.1056, 0.6514]], "relaxed_in": "r²SCAN+rVV10", "starting_structure": "a calculated one from the Alexandria database"}, "ground_state": {"method": "r²SCAN+rVV10", "program": "dft", "energy_above_hull_meV_per_atom": 63, "magnetic_order": "none"}, "notes_on_the_results": {"notes": ["Without the coupling, neither edge is a threefold level that lies clear of the other bands, so no split-off energy is given.", "Spins at the valence edge: the band's two branches lie 21 meV apart. The edge lies 0.098 Å⁻¹ from the zone-boundary point k = (0, 1, 0), where time reversal makes them meet, and 24 meV higher than the band there. That is more than the splitting, so the edge has been moved by something else, and no linear coefficient describes it. Close to that point the band's branches part by 2αk, with α of 0.17 eV Å along [1 0 0], 0.06 along [0 1 0], and next to nothing at right angles to both, which doesn't count as the edge's.", "Spins at the conduction edge: the band's two branches lie 100 meV apart, with their spins along [1 0 0]. The edge is a valley away from the k-points at which time reversal makes them meet, so it has no linear coefficient. Of such points the band comes nearest to the edge at Γ, 90 meV higher, near which its branches part by 2αk, with α of 0.25 eV Å across [0 0 1] and next to nothing along it."]}, "run_times": {"this_property": ["r²SCAN single point, 2 runs (8 atoms): 12 s (36 k-points) and 22 s (150 k-points) on 4 vCPUs (AMD EPYC).", "r²SCAN single point with band energies (8 atoms, 96 k-points, bands at 109 k-points): 12 s on 16 vCPUs (AMD EPYC).", "r²SCAN single point with band energies, 3 runs (8 atoms, 96 k-points): from 15 s (bands at 7 k-points) to 20 s (bands at 17 k-points) on 4 vCPUs (AMD EPYC), summing to 53 s.", "r²SCAN+SOC single point with band energies (8 atoms, 60 k-points, with a search for the band edges over many further k-points): 36 s on 16 vCPUs (AMD EPYC).", "Together these used 19 vCPU-minutes."]}}